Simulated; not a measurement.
{"formula": "SrLa2Fe2O7", "space_group": "I4mm", "property": "surface energy and band edges", "of": {"face": "(1 1 2)", "terminations": ["half a plane of O, with La at 0.13 Å beneath it as cut", "half a plane of O, with Fe at 0.33 Å beneath it as cut"]}, "method": {"name": "r²SCAN+U (U = 2.5 eV on Fe) on a slab", "program": "dft"}, "notes": ["The cut leaves half of one plane on each side, and a face that ends in a whole plane can have very different values.", "The slab's two sides differ, so its energy and stress are their means, and any pair of numbers is in the order of the terminations.", "With a U, the d or f electrons at a face may have several states, and no other was sought.", "The slab is bare and stoichiometric. A learned potential (PET-OMat) chose its cut.", "The remaining notes are on the crystal's structure and ground state.", "In our tests on oxides, the gap in r²SCAN with a U missed measured ones by 0.5 eV on average, and was about as often too wide as too narrow.", "r²SCAN+U can choose the wrong magnetic order, or give one to a crystal that really has none."], "caution": "Some of these results are doubtful; see the notes after them.", "structure": {"cell": {"a": 3.905, "c": 20.406}, "sites": [["Sr", "2a", 0, 0, 0], ["La", "2a", 0, 0, 0.177], ["La", "2a", 0, 0, 0.3654], ["Fe", "2a", 0, 0, 0.5821], ["Fe", "2a", 0, 0, 0.7787], ["O", "2a", 0, 0, 0.4805], ["O", "2a", 0, 0, 0.683], ["O", "2a", 0, 0, 0.882], ["O", "4b", 0, 0.5, 0.0903], ["O", "4b", 0, 0.5, 0.2815]], "relaxed_in": "r²SCAN+U (U = 2.5 eV on Fe)", "starting_structure": "a calculated one from the Materials Project", "slab": {"atoms": 72, "thickness_A": 16.0, "surface_cell": {"a": 5.52, "b": 10.57, "gamma": 90.0}}}, "values": {"mean_surface_energy_J_per_m2": null, "ionisation_energy_eV": null, "electron_affinity_eV": null}, "ground_state": {"method": "r²SCAN+U", "program": "dft", "energy_above_hull_meV_per_atom": 31, "magnetic_order": "antiferromagnetic"}, "notes_on_the_results": {"notes": ["As cut, the slab has an electric field inside, from a polar cut or from charge that passes between its sides, and it wasn't relaxed. Another termination of this face needn't have one. Such a field tilts a slab's levels, and makes its energy depend on its thickness. So its figures are unreliable, and none is given as a value.", "The cut breaks 17.1 La–O (2.60 to 2.89 Å), 8.6 Fe–O (1.95 to 2.11 Å) and 6.9 Sr–O (2.68 to 2.79 Å) bonds per nm², for the two new faces together."], "on_the_method": {"known_error": "None applies, since it gives no value."}}, "run_times": {"this_property": ["The learned potential PET-OMat, first guess at the structure, which DFT may not use (24 atoms): 8 s on 4 vCPUs (Intel Xeon).", "The learned potential PET-OMat, screening and relaxations of candidate slabs, 10 runs: from 8 s (at most 96 atoms) to 9.6 min (at most 96 atoms, 9 faces) on 16 vCPUs, summing to 36 min.", "r²SCAN+U single point, 11 runs (spin-polarised, cell with vacuum): from 8.6 min (216 atoms, 8 k-points) to 2.2 h (192 atoms, 28 k-points) on 32 vCPUs (Intel Xeon), summing to 8.9 h.", "r²SCAN+U single point, 3 runs (24 atoms, spin-polarised): from 78 s (40 k-points) to 1.7 min (42 k-points) on 4 vCPUs (Intel Xeon), summing to 4.5 min.", "r²SCAN+U single point, 22 runs (spin-polarised): from 28 s (24 atoms, 66 k-points) to 28 min (192 atoms, 6 k-points, cell with vacuum) on 16 vCPUs (Intel Xeon), summing to 3.5 h.", "r²SCAN+U relaxation in a fixed cell, 5 runs (spin-polarised, cell with vacuum): from 5.7 min (72 atoms, 6 k-points, 8 steps) to 43 min (216 atoms, 3 k-points, 8 steps) on 16 vCPUs (Intel Xeon), summing to 96 min.", "r²SCAN+U relaxation in a fixed cell (216 atoms, 6 k-points, spin-polarised, cell with vacuum, 9 steps): 23 min on 32 vCPUs (Intel Xeon).", "r²SCAN+U single point with band energies, 2 runs (216 atoms, 8 k-points, bands at 11 k-points, spin-polarised, cell with vacuum): 25 to 33 min each on 32 vCPUs (Intel Xeon).", "r²SCAN+U single point with band energies (24 atoms, 20 k-points, bands at 1 k-point, spin-polarised): 40 s on 4 vCPUs (Intel Xeon).", "r²SCAN+U single point with band energies (120 atoms, 12 k-points, bands at 22 k-points, spin-polarised, cell with vacuum): 15 min on 16 vCPUs (Intel Xeon).", "HSE06 single point with band energies (24 atoms, 20 k-points, bands at 7 k-points, spin-polarised): 2.5 min on 16 vCPUs (Intel Xeon).", "HSE06 single point, 2 runs (144 atoms, 3 k-points, spin-polarised, cell with vacuum): 16 to 19 min each on 32 vCPUs (Intel Xeon).", "HSE06 single point (72 atoms, 6 k-points, spin-polarised, cell with vacuum): 18 min on 16 vCPUs (Intel Xeon).", "r²SCAN+U single point, out of memory (264 atoms, 20 k-points, spin-polarised, cell with vacuum): 16 s on 32 vCPUs (Intel Xeon).", "Together these used 449 vCPU-hours.", "These runs were for 9 cuts of its faces together."]}}